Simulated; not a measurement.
{"formula": "LiZnNbO4", "space_group": "P4_322", "property": "the electronic and static permittivities, Born charges and optical vibrations at Γ", "method": {"name": "the dielectric response, starting from the crystal as relaxed in PBE", "program": "our DFT code", "run_in": "PBE", "as_run": ["Our DFT code calculated the response to a field and the vibrations at Γ by perturbation theory in PBE, for the relaxed crystal."], "by_quantity": ["birefringence: PBE, of the electrons alone, at long wavelengths; in size", "refractive index: PBE, of the electrons alone, at long wavelengths"], "in_general": "Perturbation theory gives the electronic permittivity and, except in most magnets, the Born charges. Where it can't take the ground state's functional, another stands in. Harmonic vibrations give the ions' part. Against measurements, r²SCAN's electronic permittivity was typically 5% off (HSE06's 2%), at worst 31% high or 66% low, and the top frequency 3%. Across 120 crystals, r²SCAN's static permittivity was typically 4% off below 20, and 21% above. Our DFT code gives the electrons' response and force constants. A repeat uses VASP. Our own scripts take slopes where runs give only forces or Berry phases, impose symmetry and sum rules, find the modes, and apply Gonze and Lee's formulas."}, "notes": ["Our DFT code calculated the response to a field and the vibrations at Γ by perturbation theory in PBE, for the relaxed crystal."], "structure": {"cell": {"a": 6.136, "c": 8.464}, "sites": [["Li", "4a", 0, 0.2175, 0], ["Zn", "4c", 0.2587, 0.2587, 0.625], ["Nb", "4b", 0.5, 0.2144, 0], ["O", "8d", 0.0186, 0.2644, 0.2538], ["O", "8d", 0.2666, 0.483, 0.0175]], "relaxed_in": "PBE", "starting_structure": "a measured one from the Crystallography Open Database"}, "values": {"electronic_permittivity": 4.52, "static_permittivity": 18.6, "refractive_index": 2.127, "birefringence": 0.057, "lowest_optical_vibration_at_Γ_in_cm⁻¹": 82, "highest_vibration_at_Γ_without_the_longitudinal_shift_in_cm⁻¹": 777, "highest_vibration_at_Γ_with_the_longitudinal_shift_in_cm⁻¹": 802}, "notes_on_the_results": {"notes": ["Electronic permittivity ε∞, with the ions held: 4.44 in the plane of a and b and 4.69 along c, with a mean of 4.52. Well below the gap and above the vibrations, the mean gives a refractive index of 2.127, and the birefringence is 0.057, with the higher index for a field along c.", "Born charges in e, as means over directions: Li +1.08 (principal values +0.82, +0.90 and +1.54), Zn +2.51 (principal values +2.22, +2.51 and +2.80), Nb +5.58 (principal values +4.80, +5.48 and +6.47), O1 −2.16 (principal values −3.69, −1.55 and −1.23), O2 −2.43 (principal values −3.57, −2.49 and −1.22).", "Static permittivity, with the ions free and the cell held: 16.0 in the plane of a and b and 23.7 along c, with a mean of 18.6. Of the 14.0 that the ions add to the mean, 1.70 comes from the vibration at 184 cm⁻¹ (kinetic energy 59% O and 38% Zn), 1.68 from that at 217 cm⁻¹ (48% O, 27% Zn and 18% Nb) and 1.24 from that at 305 cm⁻¹ (61% O, 17% Zn, 12% Nb and 11% Li). The lowest vibration that adds 0.1 or more is at 82 cm⁻¹ (61% Nb, 19% O and 12% Li), and adds 0.49. The polar vibrations' mean frequency, weighted by what each adds and taken over inverse squares, is 194 cm⁻¹.", "Optical vibrations at Γ, without the longitudinal shift, run from 82 to 777 cm⁻¹, and number 81. The lowest one's kinetic energy is 61% Nb, 19% O and 12% Li, and the highest one's 94% O. With the field that a long polar wave brings, the highest frequency in any direction is 802 cm⁻¹, and that vibration's kinetic energy is 87% O."]}, "run_times": {"this_calculation": ["Our DFT code, PBE DFPT Γ-point phonons, permittivity and Born charges with their ground state (28 atoms, 36 k-points, 144-point k-mesh for the field's response in a reduced basis): 3.6 min on 16 vCPUs (AMD EPYC)."]}}